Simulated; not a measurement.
{"material": "Ag", "structure_type": "fcc", "space_group": "Fm-3m (225)", "method": "Plane-wave PAW DFT, on a perfect, fully ordered crystal. r²SCAN, PBEsol and RPBE each relaxed it at 0 K within its space group, and searched its primitive cell for a lower electronic or magnetic state. Each keeps its own lattice. The main method is r²SCAN, whose lattice and moments any further method takes, with no such search. Spin–orbit coupling is left out unless it's named. Each film or square line is a flawless single crystal at 295 K, with the bulk's bands, and with walls that are assumed to scatter every electron diffusely. Grain boundaries, liners, surface states and confinement are left out, so the narrowest widths only show that model's limit. It's solved in the relaxation-time approximation, in which each state takes the transport time of the nearest patch of the Fermi surface in the bulk's full Boltzmann solution for scattering by phonons. A mean is over 192 evenly spread orientations, as for long grains in series.", "lab_check": "This model passed its lab check on elemental metals' films. With diffuse faces the main method differed from 16 measured rises in resistivity of thin single-crystal films, of 6 elemental metals and nearly all from one laboratory, by 39% on average (12 too low), where our limit for passing is 50%, and gave about half of the one magnet's. It differed from 12 less certain values by a factor of 1.5 on average. An earlier study of this model missed a stricter limit on more films. Lines are unchecked. No compound has a firm check.", "conventional_cell_by_method": {"r²SCAN": {"a_A": 4.105}, "PBEsol": {"a_A": 4.0536}, "RPBE": {"a_A": 4.2114}}, "primitive_cell_in_r²SCAN": {"vectors_A": [[0.0, 2.0525, 2.0525], [2.0525, 0.0, 2.0525], [2.0525, 2.0525, 0.0]], "fractional_sites": [["Ag", 0.0, 0.0, 0.0]]}, "largest_difference_from_a_fuller_solution_on_the_Cartesian_axes_at_5_to_20_nm_percent": {"r²SCAN": 1.9, "PBEsol": 1.9, "RPBE": 2.0, "r²SCAN with spin–orbit coupling": 1.9}, "widths_nm": [2, 3, 4, 5, 7, 10, 15, 20, 30, 50], "mean_resistivity_uohm_cm": {"r²SCAN": {"bulk": 1.73, "film": [16.5, 12.2, 9.94, 8.52, 6.81, 5.45, 4.31, 3.71, 3.08, 2.54], "line": [42.9, 29.3, 22.5, 18.4, 13.7, 10.1, 7.33, 5.92, 4.5, 3.36]}, "PBEsol": {"bulk": 1.6, "film": [16.0, 11.8, 9.61, 8.22, 6.55, 5.23, 4.12, 3.54, 2.92, 2.39], "line": [42.1, 28.7, 22.0, 18.0, 13.3, 9.83, 7.09, 5.71, 4.32, 3.2]}, "RPBE": {"bulk": 2.15, "film": [17.9, 13.4, 10.9, 9.4, 7.57, 6.1, 4.89, 4.24, 3.56, 2.99], "line": [45.2, 31.0, 23.9, 19.6, 14.6, 10.9, 8.0, 6.52, 5.03, 3.84]}, "r²SCAN with spin–orbit coupling": {"bulk": 1.75, "film": [16.6, 12.3, 9.98, 8.56, 6.84, 5.48, 4.34, 3.74, 3.1, 2.56], "line": [42.9, 29.3, 22.5, 18.4, 13.7, 10.1, 7.35, 5.95, 4.53, 3.38]}}, "least_and_most_of_the_orientations_tried_in_r²SCAN_uohm_cm": {"film": {"5 nm": [5.67, 10.8], "10 nm": [4.08, 6.57], "20 nm": [3.11, 4.22]}, "line": {"5 nm": [13.7, 22.9], "10 nm": [8.11, 12.1], "20 nm": [5.13, 6.78]}}, "by_top_face_in_r²SCAN_uohm_cm": {"(001), with the current along [110]": {"film": {"5 nm": 6.68, "10 nm": 4.6, "20 nm": 3.36}, "line": {"5 nm": 13.8, "10 nm": 8.17, "20 nm": 5.17}}, "(001), with the current at right angles to [110]": {"film": {"5 nm": 6.68, "10 nm": 4.6, "20 nm": 3.36}, "line": {"5 nm": 13.8, "10 nm": 8.17, "20 nm": 5.17}}, "(110), with the current along [1-10]": {"film": {"5 nm": 10.0, "10 nm": 6.2, "20 nm": 4.06}, "line": {"5 nm": 13.8, "10 nm": 8.16, "20 nm": 5.17}}, "(110), with the current at right angles to [1-10]": {"film": {"5 nm": 10.8, "10 nm": 6.57, "20 nm": 4.22}, "line": {"5 nm": 20.6, "10 nm": 11.1, "20 nm": 6.35}}, "(111), with the current along [10-1]": {"film": {"5 nm": 7.6, "10 nm": 4.92, "20 nm": 3.44}, "line": {"5 nm": 13.7, "10 nm": 8.11, "20 nm": 5.13}}, "(111), with the current at right angles to [10-1]": {"film": {"5 nm": 7.6, "10 nm": 4.92, "20 nm": 3.44}, "line": {"5 nm": 19.8, "10 nm": 10.7, "20 nm": 6.16}}}, "mean_resistivity_of_a_10_nm_line": {"range_across_methods_as_percent_of_their_mean": 11.0, "over_copper's_in_the_same_functional": {"r²SCAN": 1.25, "PBEsol": 1.22, "RPBE": 1.26, "r²SCAN with spin–orbit coupling": 1.25}}, "mean_resistivity_of_a_5_nm_line": {"range_across_methods_as_percent_of_their_mean": 8.7, "over_copper's_in_the_same_functional": {"r²SCAN": 1.27, "PBEsol": 1.25, "RPBE": 1.27, "r²SCAN with spin–orbit coupling": 1.27}}, "run_times": ["r²SCAN relaxation of the crystal, with a search for lower electronic states, in the DFT code (1 atoms): 15 s on 16 vCPUs (AMD EPYC).", "PBEsol relaxation of the crystal, with a search for lower electronic states, in the DFT code (1 atoms): 13 s on 32 vCPUs (AMD EPYC).", "RPBE relaxation of the crystal, with a search for lower electronic states, in the DFT code (1 atoms): 10 s on 32 vCPUs (AMD EPYC).", "r²SCAN phonons and phonon-limited resistivity, in the DFT code (1 atoms): 74 s on 32 vCPUs (AMD EPYC).", "PBEsol phonons and phonon-limited resistivity, in the DFT code (1 atoms): 54 s on 32 vCPUs (AMD EPYC).", "RPBE phonons and phonon-limited resistivity, in the DFT code (1 atoms): 63 s on 32 vCPUs (AMD EPYC).", "r²SCAN with spin–orbit coupling phonons and phonon-limited resistivity, in the DFT code (1 atoms): 198 s on 32 vCPUs (AMD EPYC)."]}